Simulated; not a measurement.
{"formula": "VRuIrAl", "space_group": "F-43m", "property": "Mössbauer parameters", "of": {"nucleus": "99Ru"}, "method": {"name": "r²SCAN", "program": "dft", "known_error": "In our tests its isomer shifts missed 11 measured ones by 0.06 mm/s on average, of a range of 1.9."}, "notes": ["The parameters are for atoms at rest. Velocities are for the γ ray of 89.4 keV.", "The hyperfine field rests on the calculated magnetic order, leaves out its orbital and dipolar parts, which can be as large, and isn't given as a value. In our tests on two oxides, with parallel spins, it was 0.9 and 2.9 times the measured one.", "The isomer shift is against Ru metal, from the density at the nucleus by a straight line that is fitted to the measured shifts of 11 sites. Four of those are complex ions, which we calculated in salts of our own choice.", "The values leave out spin–orbit coupling.", "The remaining notes are on the crystal's structure and ground state.", "r²SCAN can give a metal moments that are too large, or that the real one lacks, and can choose the wrong order."], "caution": "The crystal's structure or ground state is in some doubt; see the notes after the results.", "values": {"sites": {"Ru": {"isomer_shift_mm_per_s": -0.3, "quadrupole_coupling_mm_per_s": 0, "contact_hyperfine_field_T": null}}}, "structure": {"cell": {"a": 5.996}, "sites": [["V", "4a", 0, 0, 0], ["Ru", "4c", 0.25, 0.25, 0.25], ["Ir", "4d", 0.75, 0.75, 0.75], ["Al", "4b", 0.5, 0.5, 0.5]], "relaxed_in": "r²SCAN", "starting_structure": "a calculated one from the Alexandria database"}, "ground_state": {"method": "r²SCAN", "program": "dft", "energy_above_hull_meV_per_atom": 43, "magnetic_order": "ferromagnetic", "kind_of_order_is_decided_in_this_method": false}, "notes_on_the_results": {"notes": ["At Ru the calculation gives a contact hyperfine field of −2.1 T, counted as positive along the crystal's net spin moment.", "By Löwdin's projections, Ru's d orbitals hold 7.50 electrons. These counts move charge from anions to cations, so they compare only between sites with like neighbours, and to about 0.03 electron.", "The remaining notes are on the crystal's structure and ground state.", "The magnetic order is undecided, since the lowest states are too close to rank with confidence."]}, "run_times": {"this_property": ["r²SCAN single point with electric field gradients (4 atoms, 26×26×26 k-mesh, spin-polarised): 40 s on 16 vCPUs (AMD EPYC).", "r²SCAN single point with electric field gradients (4 atoms, 19×19×19 k-mesh, spin-polarised): 58 s on 4 vCPUs (AMD EPYC).", "r²SCAN single point (4 atoms, 16×16×16 k-mesh, spin-polarised): 45 s on 4 vCPUs (AMD EPYC).", "Together these used 18 vCPU-minutes."]}}